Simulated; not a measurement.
{"formula": "MgTeO4", "space_group": "P2/c", "property": "point defect", "of": {"defect": "Te vacancy"}, "method": {"name": "r²SCAN supercell at one k-point, searched from several starting structures in PBEsol, corrected for its size, and set against HSE06's band edges", "program": "VASP 6.6.1, with our DFT code for the band edges and the permittivity, and pydefect 0.10.1 for the correction"}, "notes": ["Charges from +4 to −6 were calculated, in a supercell of 96 atoms whose images lie 10.9 Å apart. There, at one mean-value k-point, away from Γ, VASP relaxed 97 defect structures with PBEsol, and then, with r²SCAN, the best at each charge that the defect held. A relaxation stops, often at its first step in the second functional, once it is predicted to gain under 4 meV more in the first or 8 meV in the second, and that gain is counted. One that runs out of steps may have up to 50 meV left. The size correction (after Kumagai and Oba) uses a static permittivity of 8.5 to 11.0 by axis.", "Only the nearest neighbours are listed, so longer bonds may be left out.", "The remaining notes are on the crystal's structure and ground state.", "The gap in r²SCAN is typically 20 to 30% too narrow, by our tests."], "caution": "Some of these results are doubtful; see the notes after them.", "values": {"stable_charges": null, "transition_levels": null, "formation_energy_with_fermi_level_at_valence_band_top_eV": null, "formation_energy_with_fermi_level_in_mid_gap_eV": null}, "structure": {"cell": {"a": 4.689, "b": 5.599, "c": 5.038, "beta": 93.11}, "sites": [["Mg", "2e", 0, 0.1525, 0.25], ["Te", "2f", 0.5, 0.6662, 0.25], ["O", "4g", 0.24, 0.1229, 0.5949], ["O", "4g", 0.2818, 0.395, 0.0665]], "relaxed_in": "r²SCAN", "starting_structure": "a calculated one from the Materials Project"}, "ground_state": {"method": "r²SCAN", "program": "our DFT code", "energy_above_hull_meV_per_atom": 0, "magnetic_order": "none"}, "notes_on_the_results": {"notes": ["The band edges are HSE06's, by our DFT code, 3.6 eV apart. Aligned by the mean electrostatic potential, HSE06's valence-band top lies 0.88 eV below r²SCAN's, and its conduction-band bottom 0.30 eV above r²SCAN's, whose gap is 2.43 eV with the supercell's settings. These values leave out spin–orbit coupling, which hardly changes the ground state's gap. Unless it is said below, a deep level stays put while those edges move, so its depth changes by that edge's shift.", "The defect's levels aren't settled, since at a charge of 0, −3 and −4 a run didn't finish or didn't settle.", "The study goes on without counting those runs of the defect, so none of the numbers below is settled. That leaves no calculated state at a charge of −3 and −4, though one there may be stable. It may lie far lower, so any formation energy below may be far too high, and any charge beyond those that were calculated is a guess. As the Fermi level rises through the gap, the defect's charge goes from +3 to +2, then +1, then 0, then −1, then −2. (+3/+2) lies 0.61 eV above the valence-band top and 3.00 eV below the conduction-band bottom. (+2/+1) lies 1.04 eV above the valence-band top and 2.58 eV below the conduction-band bottom. (+1/0) lies 1.59 eV above the valence-band top and 2.02 eV below the conduction-band bottom. (0/−1) isn't settled: it comes out 1.74 eV above the valence-band top and 1.88 eV below the conduction-band bottom, but would move towards the trapped hole's level by as much as that one is too deep. The crossing (0/−2) doesn't depend on that, and lies 2.54 eV above the valence-band top. (−1/−2) lies 3.33 eV above the valence-band top and 0.28 eV below the conduction-band bottom: its hole traps itself on and around one O (one with 2 Mg neighbours). That comes from the closed shell's own orbital, counted from the band edge, which avoids the self-interaction that spreads such a carrier. This level moves with that edge, so HSE06's shift is no part of its depth.", "At a charge of −2, one O atom nearby moves 1.8 Å, into the empty site, and then has 2 O at 1.42 to 1.46 Å. At a charge of 0, one O atom nearby moves 2.5 Å, into the empty site, and then has 2 O at 1.29 to 1.54 Å. At a charge of +1, with one unpaired electron and 58% of the atoms' spin on one O, one O atom nearby moves 1.7 Å, into the empty site, and then has 2 O at 1.43 to 1.46 Å, while one other O atom moves 1.3 Å, and 5 atoms have between them formed 3 O–O bonds of 1.35 to 1.46 Å. At a charge of +2, one O atom nearby moves 1.8 Å, into the empty site, and then has 2 O at 1.33 to 1.41 Å, while one other O atom moves 1.4 Å, and 5 atoms have between them formed 3 O–O bonds of 1.30 to 1.41 Å. At a charge of +3, with one unpaired electron and 85% of the atoms' spin on five O, one O atom nearby moves 1.8 Å, into the empty site, and then has 2 O at 1.34 to 1.39 Å, while one other O atom moves 1.6 Å, and 5 atoms have between them formed 3 O–O bonds of 1.29 to 1.39 Å. At a charge of −1 the defect has the trapped hole. 45% of its orbital is on one O, with 41% on another O nearby. The first O's 2 bonds to Mg, of 1.99 to 2.13 Å, lengthen by between 0.07 and 0.26 Å. The O moves 0.24 Å relative to those neighbours.", "Formation energy, not settled: 8.71 eV with the Fermi level in mid-gap (5.54 eV at the valence-band top and 6.62 eV at the conduction-band bottom), with a chemical potential, counted from the element at 0 K, of −1.35 eV for Te, in equilibrium with solid Mg₃TeO₆ from the Materials Project and solid Mg₂Te₃O₈ from the Materials Project. By these energies the crystal can't form from O₂ at 1000 K and 1 bar (−1.10 eV for O), so the growth that needs the least of that gas is taken, whether or not it is the best.", "At a charge of +1 the defect can capture an electron from the conduction-band bottom, which frees 2.02 eV. Its luminescence isn't settled, since its levels aren't, so these numbers are only for information. The atoms then rearrange, by 8.6 amu^½ Å in mass-weighted distance, and give 2.01 eV to phonons, so the emission peaks at 0.01 eV. Of that relaxation, 0.31 eV is the correction for the cell's size, mostly for the ions' polarisation beyond it. The motion and its forces are only those within the cell. An atom moves by 1.5 Å or more, so that distance is too long if a like site lies nearer. By the forces that set off that motion, the phonons' mean energy is 36 meV, and so the Huang–Rhys factor is 56. That makes the band 0.64 eV wide at half its height in the cold, and 0.82 eV at 300 K. The two states' parabolas cross 0.00 eV up, which is the classical barrier to capture without light. Any error in HSE06's gap passes into these energies.", "At a charge of 0 and −4 at least one starting structure didn't settle, or rearranged the whole cell, and is left out. At a charge of −4 or above, the vacancy's holes can bond the anions around it in many ways. So further starting structures brought those anions together, or moved one towards the empty site. The most promising new structures, if any, were also relaxed in r²SCAN, and count where it finds them clearly lower. A still lower one isn't ruled out."], "on_the_method": {"known_error": "This sort of defect wasn't checked systematically, but donors' levels deeper than 0.1 eV were 0.4 eV from measured ones on average, and anion vacancies' 0.6 eV; formation energies were 0.5 eV off for Schottky and Frenkel pairs, nearly all in halides, and a like calculation of neutral oxygen vacancies was 0.8 eV off."}}, "run_times": {"this_property": ["Our DFT code, r²SCAN single point (12 atoms, 72 k-points): 8 s on 4 vCPUs (Intel Xeon Platinum 8488C).", "Our DFT code, HSE06 single point with band energies (12 atoms, 72 k-points, bands at 1 k-point): 50 s on 16 vCPUs (Intel Xeon).", "Our DFT code, r²SCAN single point with band energies (12 atoms, 160 k-points, bands at 4 k-points): 12 s on 4 vCPUs (Intel Xeon).", "Our DFT code, r²SCAN DFPT Γ-point phonons, permittivity and Born charges with their ground state (12 atoms, 108 k-points, further k-points of its own for the field's response): 76 s on 4 vCPUs (AMD EPYC).", "pydefect, finite-size charge corrections, 112 runs: 1 to 5 s each on 4 vCPUs, summing to 4.4 min.", "Its runs, timed or not, include those on the perfect crystal, and any on an element, but not those behind its hull of competing phases."]}}